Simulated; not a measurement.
{"formula": "PtCu9Au2", "space_group": "P4/mmm", "property": "electric field gradients and quadrupole couplings", "method": {"name": "r²SCAN", "program": "dft", "known_error": "In our tests on 74 crystals, 83 quadrupole couplings of various elements lay typically 10% from the measured ones, and within 25% four times in five, though small ones can be far off."}, "notes": ["Spin–orbit coupling is left out, which can move the gradients at and beside Pt and Au. In our tests it moved some heavy elements' by next to nothing, and Bi's in Bi₂Se₃ by over half."], "caution": "Some of these results are doubtful; see the notes after them.", "values": {"sites": null}, "structure": {"cell": {"a": 3.718, "c": 11.139}, "sites": [["Pt", "1a", 0, 0, 0], ["Cu", "1c", 0.5, 0.5, 0], ["Cu", "2e", 0, 0.5, 0.5], ["Cu", "2h", 0.5, 0.5, 0.3311], ["Cu", "4i", 0, 0.5, 0.1626], ["Au", "2g", 0, 0, 0.3314]], "relaxed_in": "r²SCAN", "starting_structure": "a calculated one from the Alexandria database"}, "ground_state": {"method": "r²SCAN", "program": "dft", "energy_above_hull_meV_per_atom": 0, "magnetic_order": "none"}, "notes_on_the_results": {"notes": ["The gradients are for atoms at rest. Vzz is the tensor's principal value of largest size, in 10²¹ V/m², and η its asymmetry. C_Q is the size of eQVzz/h, for ¹⁹⁷Au, which has spin 3/2 and Q = +547 mb (Stone, IAEA, INDC(NDS)-0833, 2021). A site's number counts its element's sites in the structure's order. None is given as a value, since a gradient at Au didn't settle.", "The gradient at Au didn't settle, since its Vzz of about −0.59 changes by 0.32 on a coarser mesh of k-points.", "Vzz at other sites: Pt −0.13, Cu1 +3.20, Cu2 +1.74, Cu3 +1.77, Cu4 +2.28. Vzz at Pt is unsure, since it changes much with the k-points.", "At another element's site that isn't called unsure, a coarser mesh of k-points may change the gradient by up to a quarter, or by 0.04 × 10²¹ V/m² where it is small."]}, "run_times": {"this_property": ["r²SCAN single point with electric field gradients (12 atoms, 1,152 k-points, 800 eV cutoff): 48 s on 16 vCPUs (AMD EPYC).", "r²SCAN single point with electric field gradients (12 atoms, 588 k-points, 800 eV cutoff): 1.7 min on 4 vCPUs (AMD EPYC).", "Together these used 20 vCPU-minutes."]}}